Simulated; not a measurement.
{"formula": "Cs2ZnGe3S8", "space_group": "P2_1/c", "property": "relaxed structure and ground state", "method": {"name": "vdW-DF3-opt2", "program": "VASP 6.6.1", "in_general": "The crystal is relaxed with density functional theory in VASP, a plane-wave PAW code, using vdW-DF3-opt2, a nonlocal van der Waals functional, with spin. DFT starts from a learned potential's guess (PET-MAD or PET-OMat) where that lies near the starting structure, and from the starting structure too where the guess goes far. A few collinear magnetic orders are tried wherever a moment survives, and the relaxation keeps the starting symmetry unless such an order lowers it. All this is at 0 K, for perfectly ordered crystals, without zero-point energy, spin–orbit coupling or a Hubbard U. VASP gives the energies, forces and stresses, and our own optimiser moves the atoms and the cell, with the stress corrected for the finite cutoff."}, "values": {"volume_Å3_per_atom": 26.79, "density_g_per_cm3": 3.57, "formation_energy_eV_per_atom": -0.769, "band_gap_eV": 1.88, "least_direct_gap_eV": 1.93, "magnetic_order": "none"}, "structure": {"cell": {"a": 7.253, "b": 16.999, "c": 14.861, "beta": 125.03}, "sites": [["Cs", "4e", 0.1637, 0.0568, 0.3866], ["Cs", "4e", 0.2071, 0.653, 0.4385], ["Zn", "4e", 0.2031, 0.1473, 0.7395], ["Ge", "4e", 0.3039, 0.6481, 0.7685], ["Ge", "4e", 0.4646, 0.0205, 0.1926], ["Ge", "4e", 0.4705, 0.683, 0.2048], ["S", "4e", 0.1914, 0.6461, 0.878], ["S", "4e", 0.1508, 0.5444, 0.6462], ["S", "4e", 0.1511, 0.7477, 0.1487], ["S", "4e", 0.3283, 0.035, 0.8527], ["S", "4e", 0.3195, 0.235, 0.3412], ["S", "4e", 0.3509, 0.1424, 0.1172], ["S", "4e", 0.3503, 0.5607, 0.1289], ["S", "4e", 0.3262, 0.1505, 0.6255]], "relaxed_in": "vdW-DF3-opt2", "starting_structure": "a calculated one from the Open Quantum Materials Database", "before_relaxation": {"space_group": "P2_1/c", "cell": {"a": 7.311, "b": 17.079, "c": 14.728, "beta": 116.02}, "sites": [["Cs", "4e", 0.1329, 0.0613, 0.3893], ["Cs", "4e", 0.2206, 0.6509, 0.4546], ["Zn", "4e", 0.2406, 0.1464, 0.743], ["Ge", "4e", 0.2767, 0.6491, 0.7772], ["Ge", "4e", 0.4628, 0.0204, 0.2021], ["Ge", "4e", 0.4766, 0.6847, 0.2061], ["S", "4e", 0.1095, 0.6475, 0.8701], ["S", "4e", 0.1696, 0.5441, 0.6673], ["S", "4e", 0.1764, 0.7418, 0.175], ["S", "4e", 0.3317, 0.0344, 0.8494], ["S", "4e", 0.3411, 0.2457, 0.3546], ["S", "4e", 0.3617, 0.1408, 0.1315], ["S", "4e", 0.3883, 0.5632, 0.1346], ["S", "4e", 0.3928, 0.149, 0.6312]]}}, "notes_on_the_results": {"notes": ["Relaxed Cs₂ZnGe₃S₈: space group P2_1/c, 56 atoms in the primitive cell, 26.79 Å³ per atom, 3.57 g/cm³", "Neighbours: Cs1 has 10 S at 3.42 to 4.20 Å, 1 Zn at 4.11 Å and 3 Ge (2 at 4.20 and 1 at 4.28 Å) [2 more S at 4.93 to 5.08 Å]. Cs2 has 10 S at 3.52 to 3.98 Å [1 more S at 4.39 Å]. Zn has 4 S at 2.33 to 2.36 Å [ZnS₄ tetrahedron, angles 106 to 113°]. Ge1, Ge2 and Ge3 have 4 S at 2.18 to 2.31 Å [GeS₄ tetrahedron, angles 96 to 117°]. S1 has 1 Ge at 2.20 Å, 1 Zn at 2.34 Å (Ge–S–Zn 105°) and 3 Cs (1 at 3.46, 1 at 3.52 and 1 at 4.20 Å). S2 and S7 have 2 Ge at 2.25 to 2.31 Å (84 to 101° apart) and 3 Cs at 3.60 to 3.98 Å. S3 and S6 have 2 Ge at 2.25 to 2.30 Å (84 to 99° apart) and 2 Cs at 3.64 to 3.83 Å. S4 and S5 have 1 Ge at 2.18 Å, 1 Zn at 2.35 to 2.36 Å (Ge–S–Zn 100 to 102°) and 3 Cs at 3.43 to 3.95 Å. S8 has 1 Ge at 2.20 Å, 1 Zn at 2.33 Å (Ge–S–Zn 107°) and 1 Cs at 3.42 Å. The shortest Ge–Ge distance is 3.06 Å and Zn–Ge 3.49 Å.", "DFT ends in this structure both from the starting structure and from a learned potential's guess.", "Formation energy: −0.769 eV per atom, from bcc Cs (space group Im-3m), hcp Zn (space group P6_3/mmc), Ge (space group Fd-3m) and orthorhombic S₈ (space group Fddd).", "Magnetism: no moments survive from a start with parallel spins.", "Band gap (vdW-DF3-opt2): 1.88 eV, indirect, from a point near k = (0.45, 0.04, −0.63) to Γ. The least direct gap is 1.93 eV, at Γ. Here k is in the reciprocal axes of the conventional cell."]}, "run_times": {"this_calculation": ["The learned potential PET-MAD, first guess at the structure, which DFT may not use (56 atoms): 15 s on 4 vCPUs (Intel Xeon).", "VASP, vdW-DF3-opt2 single point, 3 runs (56 atoms): from 5.1 min (4 k-points, spin-polarised, light settings) to 19 min (20 k-points) on 32 vCPUs (AMD EPYC), summing to 33 min.", "The learned potential PET-OMat, finite-difference Hessian to precondition DFT's relaxation, 3 runs (56 atoms): 18 to 32 s each on 4 vCPUs, summing to 69 s.", "VASP, vdW-DF3-opt2 relaxation, 3 runs (56 atoms): from 19 min (4 k-points, 3 steps) to 63 min (3 k-points, 14 steps) on 32 vCPUs, summing to 2.0 h.", "VASP, vdW-DF3-opt2 single point with band energies (56 atoms, 8 k-points, bands at 77 k-points): 51 min on 32 vCPUs (AMD EPYC).", "Together these used 110 vCPU-hours."]}}